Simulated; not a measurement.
{"formula": "La2Rh3Si", "space_group": "R-3m", "property": "electric field gradients and quadrupole couplings", "method": {"name": "r²SCAN", "program": "dft", "known_error": "In our tests on 74 crystals, 83 quadrupole couplings of various elements lay typically 10% from the measured ones, and within 25% four times in five, though small ones can be far off."}, "notes": ["The gradients are for atoms at rest. Vzz is the tensor's principal value of largest size. A coupling is the size of eQVzz/h, for the isotope's tabulated quadrupole moment Q (Stone, IAEA, INDC(NDS)-0833, 2021)."], "caution": "Some of these results are doubtful; see the notes after them.", "values": {"sites": {"La": {"Vzz_1e21_V_per_m2": 12.0, "asymmetry": 0.0, "Vzz_axis": "along c (towards a neighbouring La)", "isotope": "139La", "quadrupole_coupling_size_MHz": 59.9, "highest_NQR_line_MHz": 12.8}, "Rh": {"Vzz_1e21_V_per_m2": 11.0, "asymmetry": 0.55}, "Si": {"Vzz_1e21_V_per_m2": -1.03, "asymmetry": 0.0}}}, "structure": {"cell": {"a": 5.705, "c": 11.83}, "sites": [["La", "6c", 0, 0, 0.3678], ["Rh", "9d", 0.5, 0, 0.5], ["Si", "3a", 0, 0, 0]], "relaxed_in": "r²SCAN", "starting_structure": "a calculated one from the Alexandria database"}, "ground_state": {"method": "r²SCAN", "program": "dft", "energy_above_hull_meV_per_atom": 62, "magnetic_order": "none"}, "notes_on_the_results": {"notes": ["At Rh and Si, a coarser mesh of k-points may change the gradient by up to a quarter, or by 0.04 × 10²¹ V/m² where it is small."]}, "run_times": {"this_property": ["r²SCAN single point with electric field gradients (6 atoms, 16×16×16 k-mesh): 16 s on 16 vCPUs (Intel Xeon).", "r²SCAN single point with electric field gradients (6 atoms, 13×13×13 k-mesh): 29 s on 4 vCPUs (AMD EPYC).", "Together these used 6.2 vCPU-minutes."]}}